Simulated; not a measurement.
{"property": "hyperfine couplings of a paramagnetic defect, as ESR and ENDOR would see them", "host": "diamond", "formula": "C", "defect": "Se on a site of C", "symbol": "Se_C", "charge": 1, "spin_S": "1/2", "method": "Every coupling is calculated by DFT, and not measured, in the plane-wave PAW program VASP 6.6.1 (a patched build), with the tensors as in Szász, Hornos, Marsman and Gali (Phys. Rev. B 88, 075202). Each is under its method's name: the screened hybrid HSE06; DD-PBE0, an unscreened hybrid with a share of 1/ε∞ = 0.173 of exact exchange (with ε∞ from r²SCAN in our DFT code); the meta-GGA r²SCAN; or the GGA PBEsol. With less exact exchange a trapped carrier tends to spread further. The cell has 216 sites, on r²SCAN's lattice from our DFT code, with the Γ point alone, a cutoff of 400 eV and the PAW files C and Se_GW. The starting structure and the spin came from an earlier search over sites, shapes and spins, in r²SCAN and HSE06 in our DFT code. That state was first relaxed more tightly in HSE06 in that program. HSE06 relaxed it at that spin, aiming at forces under 0.05 eV/Å. Each method was then made self-consistent at that one structure and spin, from HSE06's orbitals. The contact term includes VASP's perturbative term for the core's polarisation at C, which VASP finds with a GGA's potential in every method. It leaves out the frozen core's polarisation at Se. The calculation is scalar-relativistic, with no spin–orbit coupling, and so has no g shift and no orbital term. It has no vibrations either. Nuclear spins, moments and abundances are from EasySpin's table, after Stone (IAEA INDC(NDS)-0658 and 0650).", "lab_check": "For nuclei other than transition-metal guests' own, the method passed its check against 73 measured couplings of 45 centres: HSE06's median error in a coupling's size was 7%, with 65 within 30%. DD-PBE0's was 7%, r²SCAN's 10% and PBEsol's 19%. HSE06's median error in 16 measured quadrupole couplings' sizes was 8%, and 58 of 71 centres had the point group of their source's model. Signs weren't checked, and many of the measured values were read from abstracts or from others' tables. Another 8 measured centres have no finished calculation.", "known_error": "In tests in HSE06 on a few centres, the largest coupling of the atom with the most spin changed by up to 7% in a cell twice as large (5 centres, in SiC, AlN, Si₃N₄ and HfO₂), by up to 3% with a higher cutoff and finer grids (9 centres), and by under 1% when relaxed further (10). In the first two of those tests, weaker couplings changed by up to 11% and 6%. All of those were at the Γ point. For five more centres in smaller cells of InGaZnO₄, In₂O₃ and ZnO, three of them at a mean-value point, the higher cutoff and finer grids changed none by over 4%. In narrower gaps the spin reaches further, and the errors are larger: for Se⁺ in Si, in PBEsol, 512 sites on a mesh changed the nearest Si's coupling by about 20%, and a weaker one by over a factor of two. Each PAW file was tested on a few small radicals or free ions, against all-electron X2C in PySCF in the same functional, with the coupling's operator by our own code. Each isotope below has VASP's error in a for the worst test with s-like spin, and for the worst with pure p or d spin, whose a comes from polarisation alone, where there was such a test. Those errors are percentages of the all-electron HSE06 value, and a positive one lies on the side away from zero. With p or d spin, much of r²SCAN's and PBEsol's difference from HSE06 in a is this error in the core's treatment, so b and the atoms' spins compare the functionals more fairly. The field gradients weren't tested in that way. Quadrupole couplings of B, Zn, Ga, Ge and In may be somewhat off. Searching 47 defects again, with three times the random moves, found a state that was over 0.1 eV lower at 5 of their 154 stable charges (3%), all in oxides.", "definitions": "Couplings are for H = S·A·I, with the state's whole spin S, and include the sign of the isotope's magnetic moment. The isotropic part a is the contact term. The axial part b is half of the dipolar principal value of largest size, so an axial tensor has a + 2b along its axis and a − b across it. At g = 2, 28.0 MHz splits a line by 1 mT. Vzz is the electric field gradient's principal value of largest size, and η is |Vxx − Vyy|/|Vzz|. In the methods other than HSE06, b and Vzz are from the principal values whose axes lie nearest to HSE06's. An atom's spin is the net spin, in electrons, of all the space that is nearer to it than to any other atom, so a vacancy's is shared among its neighbours. The parts by angular momentum are those within its PAW sphere, which misses much of a diffuse orbital and can take in some of a neighbour's. Places are in Å from the defect's middle. They and the axes are in the Cartesian frame of the primitive cell below. A small v is a vacancy.", "structure_in_HSE06": {"in_words": "One Se lies on a 4-fold site of C, with 4 C at 1.80 to 1.85 Å.", "atoms_as_element_x_y_z_spin": ["Se 0.00 0.00 0.00 0.26", "C 0.95 1.19 0.95 0.12", "C -1.19 -0.95 0.95 0.12", "C 0.95 -0.95 -1.19 0.12", "C -1.07 1.07 -1.07 0.03"]}, "spin_on_all_atoms_by_element": {"HSE06": {"C": 0.74, "Se": 0.26}, "DD-PBE0": {"C": 0.75, "Se": 0.25}, "r²SCAN": {"C": 0.76, "Se": 0.24}, "PBEsol": {"C": 0.77, "Se": 0.23}}, "isotopes": {"⁷⁷Se": {"I": "1/2", "γ/2π_MHz/T": 8.157, "natural_abundance_percent": 7.63, "tests_on_radicals": {"with s-like spin": {"all_electron_a_in_HSE06_MHz": 1098, "VASP's_error_percent": {"HSE06": 2, "r²SCAN": -3, "PBEsol": 5}}, "with pure p spin": {"all_electron_a_in_HSE06_MHz": -26.3, "VASP's_error_percent": {"HSE06": 36, "r²SCAN": 220, "PBEsol": -86}}, "VASP's_error_in_b_in_HSE06_percent": 2}}, "¹³C": {"I": "1/2", "γ/2π_MHz/T": 10.708, "natural_abundance_percent": 1.07, "tests_on_radicals": {"with s-like spin": {"all_electron_a_in_HSE06_MHz": 288, "VASP's_error_percent": {"HSE06": 1, "r²SCAN": 9, "PBEsol": 5}}, "with pure p spin": {"all_electron_a_in_HSE06_MHz": 83.2, "VASP's_error_percent": {"HSE06": 5, "r²SCAN": 40, "PBEsol": 19}}, "VASP's_error_in_b_in_HSE06_percent": 3}}}, "about_the_shells": "No symmetry was imposed on the runs. The approximate point group has those of the crystal's operations that keep the nearby atoms within 0.07 Å (0.2 Å in a flexible network, if its bonds match), and the main spins and their couplings within 15%, in HSE06 or on a mesh if one was run. Spins and tensors are averaged over it, since the supercell and its k-point often have less symmetry than the defect. Where they split like nuclei by more than that, the group found is too low. A shell is the nuclei of one element that lie about as far from the defect's middle and whose principal values match within about 5% of the largest, by symmetry or by chance. Its values are their mean, and its place, neighbours and axis are those of one of them. Only the defect's own atoms, those with the most spin and the most strongly coupled are given, and none that lies nearly as close to the defect's image in the next cell. The values are for one frozen structure, whose spin can be gathered on fewer atoms than ESR finds. A real centre that hops or tunnels between like distortions shows their average, and one on another of the host's sites may differ.", "approximate_point_group": "C3v", "shells": [{"nucleus": "⁷⁷Se", "count": 1, "role": "the defect's own and the one with the most spin in HSE06", "place_Å": "0.00 0.00 0.00", "neighbours": "4 C at 1.80 to 1.85 Å", "spin_on_each_atom": {"HSE06": 0.257, "DD-PBE0": 0.253, "r²SCAN": 0.242, "PBEsol": 0.231}, "spin_in_its_sphere_in_HSE06": {"s": 0.043, "p": 0.098, "d": 0.088}, "isotropic_a_MHz": {"HSE06": 1539, "DD-PBE0": 1549, "r²SCAN": 1516, "PBEsol": 1565}, "axial_b_MHz": {"HSE06": 152, "DD-PBE0": 145, "r²SCAN": 151, "PBEsol": 119}, "principal_values_in_HSE06_MHz": [1842, 1387, 1387], "axis_of_b_in_HSE06": "-0.58 0.58 -0.58"}, {"nucleus": "¹³C", "count": 3, "place_Å": "0.95 -0.95 -1.19", "from_the_nearest_atom_with_the_most_spin_Å": 1.8, "neighbours": "3 C at 1.50 to 1.54 Å and 1 Se at 1.80 Å", "spin_on_each_atom": {"HSE06": 0.124, "DD-PBE0": 0.123, "r²SCAN": 0.125, "PBEsol": 0.115}, "spin_in_its_sphere_in_HSE06": {"s": 0.013, "p": 0.074}, "isotropic_a_MHz": {"HSE06": 82.0, "DD-PBE0": 78.8, "r²SCAN": 91.0, "PBEsol": 67.8}, "core's_part_of_a_in_HSE06_MHz": -15.9, "axial_b_MHz": {"HSE06": 14.4, "DD-PBE0": 14.4, "r²SCAN": 15.0, "PBEsol": 13.3}, "principal_values_in_HSE06_MHz": [111, 68.4, 66.7], "axis_of_b_in_HSE06": "-0.47 0.47 0.75"}, {"nucleus": "¹³C", "count": 1, "place_Å": "-1.07 1.07 -1.07", "from_the_nearest_atom_with_the_most_spin_Å": 1.85, "neighbours": "3 C at 1.53 Å and 1 Se at 1.85 Å", "spin_on_each_atom": {"HSE06": 0.03, "DD-PBE0": 0.028, "r²SCAN": 0.025, "PBEsol": 0.023}, "spin_in_its_sphere_in_HSE06": {"s": 0.01, "p": 0.017}, "isotropic_a_MHz": {"HSE06": 73.1, "DD-PBE0": 70.7, "r²SCAN": 71.2, "PBEsol": 68.0}, "core's_part_of_a_in_HSE06_MHz": -2.04, "axial_b_MHz": {"HSE06": 3.45, "DD-PBE0": 3.15, "r²SCAN": 2.71, "PBEsol": 2.41}, "principal_values_in_HSE06_MHz": [80.0, 69.7, 69.7], "axis_of_b_in_HSE06": "0.58 -0.58 0.58"}, {"nucleus": "¹³C", "count": 3, "place_Å": "1.73 -1.73 -0.12", "from_the_nearest_atom_with_the_most_spin_Å": 2.45, "neighbours": "4 C at 1.52 to 1.57 Å", "spin_on_each_atom": {"HSE06": 0.025, "DD-PBE0": 0.024, "r²SCAN": 0.023, "PBEsol": 0.024}, "spin_in_its_sphere_in_HSE06": {"s": 0.005, "p": -0.002}, "isotropic_a_MHz": {"HSE06": 45.4, "DD-PBE0": 45.9, "r²SCAN": 47.2, "PBEsol": 47.3}, "core's_part_of_a_in_HSE06_MHz": 1.81, "axial_b_MHz": {"HSE06": 0.82, "DD-PBE0": 0.79, "r²SCAN": 0.65, "PBEsol": 0.71}, "principal_values_in_HSE06_MHz": [47.0, 44.7, 44.4], "axis_of_b_in_HSE06": "-0.70 0.70 -0.14"}, {"nucleus": "¹³C", "count": 3, "place_Å": "-0.98 -2.60 -0.98", "from_the_nearest_atom_with_the_most_spin_Å": 2.95, "neighbours": "4 C at 1.54 to 1.57 Å", "spin_on_each_atom": {"HSE06": 0.012, "DD-PBE0": 0.012, "r²SCAN": 0.013, "PBEsol": 0.013}, "spin_in_its_sphere_in_HSE06": {"s": 0.005, "p": 0.004}, "isotropic_a_MHz": {"HSE06": 37.2, "DD-PBE0": 38.1, "r²SCAN": 40.4, "PBEsol": 41.8}, "core's_part_of_a_in_HSE06_MHz": 0.1, "axial_b_MHz": {"HSE06": 0.95, "DD-PBE0": 0.96, "r²SCAN": 1.01, "PBEsol": 0.94}, "principal_values_in_HSE06_MHz": [39.1, 36.6, 36.0], "axis_of_b_in_HSE06": "0.25 0.94 0.25"}, {"nucleus": "¹³C", "count": 3, "place_Å": "2.62 -2.62 -0.99", "from_the_nearest_atom_with_the_most_spin_Å": 3.83, "neighbours": "4 C at 1.52 to 1.55 Å", "spin_on_each_atom": {"HSE06": 0.01, "DD-PBE0": 0.01, "r²SCAN": 0.011, "PBEsol": 0.009}, "spin_in_its_sphere_in_HSE06": {"s": 0.002, "p": 0.005}, "isotropic_a_MHz": {"HSE06": 11.4, "DD-PBE0": 11.3, "r²SCAN": 12.8, "PBEsol": 10.9}, "core's_part_of_a_in_HSE06_MHz": -0.85, "axial_b_MHz": {"HSE06": 1.13, "DD-PBE0": 1.12, "r²SCAN": 1.24, "PBEsol": 1.02}, "principal_values_in_HSE06_MHz": [13.7, 10.5, 10.1], "axis_of_b_in_HSE06": "0.64 -0.64 -0.41"}, {"nucleus": "¹³C", "count": 3, "place_Å": "1.70 3.67 1.70", "from_the_nearest_atom_with_the_most_spin_Å": 4.39, "neighbours": "4 C at 1.53 to 1.55 Å", "spin_on_each_atom": {"HSE06": 0.004, "DD-PBE0": 0.004, "r²SCAN": 0.004, "PBEsol": 0.004}, "spin_in_its_sphere_in_HSE06": {"s": 0.002, "p": 0.001}, "isotropic_a_MHz": {"HSE06": 12.9, "DD-PBE0": 13.8, "r²SCAN": 15.7, "PBEsol": 17.9}, "core's_part_of_a_in_HSE06_MHz": 0.23, "axial_b_MHz": {"HSE06": 0.34, "DD-PBE0": 0.34, "r²SCAN": 0.34, "PBEsol": 0.31}, "principal_values_in_HSE06_MHz": [13.6, 12.6, 12.5], "axis_of_b_in_HSE06": "0.10 0.99 0.10"}, {"nucleus": "¹³C", "count": 6, "place_Å": "0.81 -2.62 -2.80", "from_the_nearest_atom_with_the_most_spin_Å": 3.92, "neighbours": "4 C at 1.52 to 1.55 Å", "spin_on_each_atom": {"HSE06": 0.007, "DD-PBE0": 0.008, "r²SCAN": 0.008, "PBEsol": 0.008}, "spin_in_its_sphere_in_HSE06": {"s": 0.001, "p": 0.002}, "isotropic_a_MHz": {"HSE06": 11.5, "DD-PBE0": 11.6, "r²SCAN": 12.4, "PBEsol": 12.1}, "core's_part_of_a_in_HSE06_MHz": -0.13, "axial_b_MHz": {"HSE06": 0.66, "DD-PBE0": 0.65, "r²SCAN": 0.67, "PBEsol": 0.61}, "principal_values_in_HSE06_MHz": [12.8, 10.9, 10.8], "axis_of_b_in_HSE06": "-0.56 0.43 0.71"}], "agreement_between_methods": {"about": "Each is against HSE06. The overlap is 1 − Σ|s − s′|/Σ(|s| + |s′|) over all atoms, and is 1 where their spins are the same. The counts and the mean are over the shells above that have a principal value of 5 MHz or more in HSE06, and the mean is of the changes' sizes, in the principal value whose axis lies nearest to that of HSE06's largest.", "DD-PBE0": {"overlap_of_the_atoms'_spins": 0.99, "shells_with_the_same_sign_of_a": "8 of 8", "same_strongest_shell": true, "mean_change_in_the_largest_principal_value_percent": 2}, "r²SCAN": {"overlap_of_the_atoms'_spins": 0.96, "shells_with_the_same_sign_of_a": "8 of 8", "same_strongest_shell": true, "mean_change_in_the_largest_principal_value_percent": 8}, "PBEsol": {"overlap_of_the_atoms'_spins": 0.93, "shells_with_the_same_sign_of_a": "8 of 8", "same_strongest_shell": true, "mean_change_in_the_largest_principal_value_percent": 11}}, "host_crystal": {"space_group": "Fd-3m", "primitive_cell_Å": ["0.0000 1.7799 -1.7799", "-1.7799 -1.7799 0.0000", "0.0000 1.7799 1.7799"], "supercell_matrix": [[-3, 0, 3], [-3, 0, -3], [-3, -6, -3]], "nearest_image_Å": 10.7}, "run_times": ["a rough start in PBEsol or PBEsol+U, an HSE06 relaxation, and the couplings in HSE06 and then in the three other methods, in VASP (216 atoms): 1,406 s on 16 vCPUs (Intel Xeon)."]}